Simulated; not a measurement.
{"formula": "CsFeP2O7", "space_group": "P2_1/c", "property": "electric field gradients and quadrupole couplings", "method": {"name": "r²SCAN+U (U = 2.5 eV on Fe)", "program": "dft", "known_error": "In our tests on 74 crystals, none a known magnet or with a U, 83 quadrupole couplings lay typically 10% from the measured ones, but small ones can be far off, and in four salts with nearly degenerate d orbitals Fe's Mössbauer splittings were mostly 1.6 to 3 times too large."}, "notes": ["The gradients are for atoms at rest. Vzz is the tensor's principal value of largest size. A coupling is the size of eQVzz/h, for the isotope's tabulated quadrupole moment Q (Stone, IAEA, INDC(NDS)-0833, 2021). A site's number counts its element's sites in the structure's order.", "The gradients are those of the magnetic state, whose order, uneven filling of the orbitals or slight distortion can give a site a gradient or an asymmetry that the structure's symmetry forbids. Where it makes a site's atoms differ, the largest is given. An NQR line leaves out the hyperfine field of that order, which would split it.", "The remaining notes are on the crystal's structure and ground state.", "In our tests on oxides, the gap in r²SCAN with a U missed measured ones by 0.5 eV on average, and was about as often too wide as too narrow.", "r²SCAN+U can choose the wrong magnetic order, or give one to a crystal that really has none."], "caution": "Some of these results are doubtful; see the notes after them.", "structure": {"cell": {"a": 7.712, "b": 9.997, "c": 8.43, "beta": 104.81}, "sites": [["Cs", "4e", 0.1961, 0.2049, 0.0389], ["Fe", "4e", 0.2402, 0.6008, 0.2585], ["P", "4e", 0.1317, 0.5925, 0.8341], ["P", "4e", 0.4234, 0.6258, 0.6815], ["O", "4e", 0.0117, 0.5005, 0.2651], ["O", "4e", 0.0941, 0.7349, 0.77], ["O", "4e", 0.1584, 0.5805, 0.0164], ["O", "4e", 0.3178, 0.5465, 0.7963], ["O", "4e", 0.3183, 0.6007, 0.5068], ["O", "4e", 0.3893, 0.0665, 0.7732], ["O", "4e", 0.433, 0.7273, 0.2322]], "relaxed_in": "r²SCAN+U (U = 2.5 eV on Fe)", "starting_structure": "a measured one from the Crystallography Open Database"}, "values": {"sites": {"Cs": {"Vzz_1e21_V_per_m2": -8.28, "asymmetry": 0.96, "isotope": "133Cs", "quadrupole_coupling_size_MHz": 0.686, "highest_NQR_line_MHz": 0.132}, "Fe": {"Vzz_1e21_V_per_m2": -0.88, "asymmetry": 0.22}, "P1": {"Vzz_1e21_V_per_m2": 4.94, "asymmetry": 0.1}, "P2": {"Vzz_1e21_V_per_m2": 5.31, "asymmetry": 0.04}, "O1": {"Vzz_1e21_V_per_m2": 9.62, "asymmetry": 0.17, "Vzz_axis": "towards a neighbouring P", "isotope": "17O", "quadrupole_coupling_size_MHz": 5.95, "highest_NQR_line_MHz": 1.78}, "O2": {"Vzz_1e21_V_per_m2": 9.23, "asymmetry": 0.27, "Vzz_axis": "towards a neighbouring P", "isotope": "17O", "quadrupole_coupling_size_MHz": 5.71, "highest_NQR_line_MHz": 1.69}, "O3": {"Vzz_1e21_V_per_m2": 10.4, "asymmetry": 0.17, "Vzz_axis": "towards a neighbouring P", "isotope": "17O", "quadrupole_coupling_size_MHz": 6.42, "highest_NQR_line_MHz": 1.92}, "O4": {"Vzz_1e21_V_per_m2": 12.7, "asymmetry": 0.54, "Vzz_axis": "at 28° to its shortest bond (to P)", "isotope": "17O", "quadrupole_coupling_size_MHz": 7.86, "highest_NQR_line_MHz": 2.24}, "O5": {"Vzz_1e21_V_per_m2": 10.2, "asymmetry": 0.17, "Vzz_axis": "towards a neighbouring P", "isotope": "17O", "quadrupole_coupling_size_MHz": 6.32, "highest_NQR_line_MHz": 1.89}, "O6": {"Vzz_1e21_V_per_m2": 9.94, "asymmetry": 0.28, "Vzz_axis": "towards a neighbouring P", "isotope": "17O", "quadrupole_coupling_size_MHz": 6.15, "highest_NQR_line_MHz": 1.82}, "O7": {"Vzz_1e21_V_per_m2": 9.43, "asymmetry": 0.33, "Vzz_axis": "towards a neighbouring P", "isotope": "17O", "quadrupole_coupling_size_MHz": 5.83, "highest_NQR_line_MHz": 1.71}}}, "ground_state": {"method": "r²SCAN+U", "program": "dft", "energy_above_hull_meV_per_atom": 0, "magnetic_order": "antiferromagnetic"}, "notes_on_the_results": {"notes": ["By Löwdin's projections, O3's p orbital along the axis of Vzz holds 1.57 electrons, and the two across it 1.79 each on average; O4's p orbital along the axis of Vzz holds 1.48 electrons, and the two across it 1.79 each on average; O5's p orbital along the axis of Vzz holds 1.57 electrons, and the two across it 1.79 each on average. These counts move charge from anions to cations, so they compare only between sites with like neighbours, and to about 0.03 electron. In our tests such counts followed large changes of a gradient, but not always those of about 10%.", "Where the asymmetry is near 1, Vzz's sign and axis say little."]}, "run_times": {"this_property": ["r²SCAN+U single point with electric field gradients (44 atoms, 72 k-points, spin-polarised): 2.2 min on 16 vCPUs (AMD EPYC).", "r²SCAN+U single point (44 atoms, 72 k-points, spin-polarised): 2.8 min on 16 vCPUs (AMD EPYC).", "Together these used 80 vCPU-minutes."]}}